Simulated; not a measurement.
{"formula": "NaPH", "space_group": "P1", "property": "effective masses", "method": {"name": "r²SCAN without spin–orbit coupling or phonons, as the bare bands' conductivity masses, averaged over each edge's carriers at 300 K", "program": "The DFT code and BoltzTraP2 26.3.1", "known_error": "In our tests against HSE06 with spin–orbit coupling, r²SCAN's mean masses were 8% off for the electrons of 12 semiconductors and 13% off for the holes of nine, which were mostly too light."}, "notes": ["A carrier's mass is the harmonic mean over directions.", "The distance to the next band is the least at one k-point, among the states within 0.1 eV of the edge.", "Coordinates of k are in the reciprocal axes of the conventional cell.", "The remaining notes are on the crystal's structure and ground state.", "The gap in r²SCAN is typically 20 to 30% too narrow, by our tests."], "structure": {"cell": {"a": 4.631, "b": 5.4, "c": 5.714, "alpha": 68.25, "beta": 66.81, "gamma": 66.01}, "sites": [["Na", "1a", 0, 0, 0], ["Na", "1a", 0.4212, 0.5416, 0.5888], ["P", "1a", 0.6328, 0.5541, 0.0361], ["P", "1a", 0.6988, 0.9108, 0.6957], ["H", "1a", 0.3245, 0.5259, 0.0554], ["H", "1a", 0.8571, 0.7818, 0.4778]], "relaxed_in": "r²SCAN", "starting_structure": "a calculated one from the Open Quantum Materials Database"}, "values": {"electron_mass_mₑ": 0.48, "electron_masses_by_direction_mₑ": {"at 19° from [01−1]": 0.39, "at 19° from [10−1]": 0.52, "at 7° from [111]": 0.56}, "electron_density_of_states_mass_mₑ": 0.74, "effective_density_of_conduction_states_at_300_K_per_cm3": 1.6e+19, "conduction_bottom_at": "near k = (0.07, 0.23, −0.23)", "distance_to_the_next_conduction_band_eV": 0.77, "hole_mass_mₑ": 2.4, "hole_masses_by_direction_mₑ": {"at 18° from [11−1]": 1.4, "at 2° from [1−11]": 3.4, "at 5° from [1−1−1]": 5.0}, "hole_density_of_states_mass_mₑ": 4.2, "effective_density_of_valence_states_at_300_K_per_cm3": 2.1e+20, "valence_top_at": "near k = (0.04, −0.08, 0.44)", "distance_to_the_next_valence_band_eV": 0.29}, "ground_state": {"method": "r²SCAN", "program": "dft", "energy_above_hull_meV_per_atom": 42, "magnetic_order": "none"}, "notes_on_the_results": {"notes": ["The valence band comes within 0.02 eV of its top at the zone-boundary point k = (0, 0, 0.5) too."]}, "run_times": {"this_property": ["r²SCAN single point with band energies, 4 runs (6 atoms, 80 k-points): from 9 s (bands at 1 k-point) to 20 s (bands at 290 k-points) on 4 vCPUs (Intel Xeon), summing to 65 s.", "r²SCAN single point with band energies, 2 runs (6 atoms, 80 k-points, bands at 320 k-points): 6 s each on 16 vCPUs (Intel Xeon).", "BoltzTraP2, band interpolation and Boltzmann transport (6 atoms, 3 bands, 742 irreducible k-points): 22 s on 4 vCPUs (AMD EPYC).", "Together these used 9.0 vCPU-minutes."]}}